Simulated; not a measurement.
{"series": "Atoms on a site of W, in monolayer WSe₂ under 2% biaxial compression", "what_changes": "what is put in", "about": "These values are gathered from the members' own records, and the series may have further members that aren't given here. A pair of members is compared in the methods that have both. The methods disagree on it if two put it in opposite orders, each by more than any stated margin, and it's otherwise too close to tell if one is within that margin. Signs are counted likewise. A percentage is null where the mean size is within the margin. Agreement between methods doesn't show that they're right.", "quantities": [{"quantity": "the neutral defect's formation energy, with every element from its own phase, in eV", "methods_and_checks": ["Plane-wave DFT, of single defects or pairs in free-standing monolayers, in cells of 72 to 252 sites at Γ, with no spin–orbit coupling. Each charge's lowest shape and spin was searched for, and charged cells are corrected to a lone defect. HSE06, r²SCAN+rVV10 and rev-vdW-DF2 are relaxed on their own lattices. The screened hybrid, whose exact exchange follows the sheet's screening, is a single point on HSE06's structure. X_Y is X on a site of Y, v a vacancy, ad an adatom and i an interstitial. The levels missed their lab check, by about 15% of the gap against 12 that were measured on substrates, and ordered those no better than chance. HSE06's type of doping was right in 24 of 26 cases. No formation energy was checked against a measurement."], "members": [{"member": "v_W", "note": "At the charge 0, r²SCAN+rVV10 has another shape or spin than HSE06, and rev-vdW-DF2 starts from that.", "HSE06": 6.2, "r²SCAN+rVV10": 5.59, "rev-vdW-DF2": 5.2}, {"member": "Ti_W", "HSE06": -0.46, "r²SCAN+rVV10": -0.68, "rev-vdW-DF2": -0.54}, {"member": "V_W", "note": "Its reservoir is a metal that HSE06 suits poorly.", "HSE06": -0.2, "r²SCAN+rVV10": -0.31, "rev-vdW-DF2": -0.24}, {"member": "Cr_W", "note": "Its reservoir is a metal that HSE06 suits poorly.", "HSE06": 1.21, "r²SCAN+rVV10": 0.57, "rev-vdW-DF2": 0.25}, {"member": "Mn_W", "note": "Its reservoir is a metal that HSE06 suits poorly.", "HSE06": 2.18, "r²SCAN+rVV10": 1.37, "rev-vdW-DF2": 1.25}, {"member": "Fe_W", "note": "Its reservoir is a metal that HSE06 suits poorly.", "HSE06": 2.87, "r²SCAN+rVV10": 2.67, "rev-vdW-DF2": 2.15}, {"member": "Co_W", "note": "Its reservoir is a metal that HSE06 suits poorly.", "HSE06": 3.52, "r²SCAN+rVV10": 3.21, "rev-vdW-DF2": 3.01}, {"member": "Ni_W", "note": "Its reservoir is a metal that HSE06 suits poorly.", "HSE06": 3.9, "r²SCAN+rVV10": 3.57, "rev-vdW-DF2": 3.49}, {"member": "Se_W", "HSE06": 6.09, "r²SCAN+rVV10": 5.61, "rev-vdW-DF2": 5.21}, {"member": "Zr_W", "HSE06": -0.52, "r²SCAN+rVV10": -0.75, "rev-vdW-DF2": -0.61}, {"member": "Nb_W", "note": "The defect overlaps its images, so this value depends on the cell's size. In r²SCAN+rVV10 it moves by +0.15 eV from Γ to the zone's boundary. In r²SCAN+rVV10 and rev-vdW-DF2 a carrier spreads over the cell, unlike in HSE06.", "HSE06": -0.73, "r²SCAN+rVV10": -0.82, "rev-vdW-DF2": -0.69}, {"member": "Mo_W", "HSE06": -0.39, "r²SCAN+rVV10": -0.43, "rev-vdW-DF2": -0.38}, {"member": "Ru_W", "note": "Its reservoir is a metal that HSE06 suits poorly.", "HSE06": 1.91, "r²SCAN+rVV10": 2.07, "rev-vdW-DF2": 2.01}, {"member": "Sn_W", "HSE06": 5.25, "r²SCAN+rVV10": 4.82, "rev-vdW-DF2": 4.82}, {"member": "Hf_W", "HSE06": -0.35, "r²SCAN+rVV10": -0.62, "rev-vdW-DF2": -0.44}, {"member": "Ta_W", "note": "The defect overlaps its images, so this value depends on the cell's size. In r²SCAN+rVV10 it moves by +0.14 eV from Γ to the zone's boundary. In rev-vdW-DF2 a carrier spreads over the cell, unlike in HSE06.", "HSE06": -0.54, "r²SCAN+rVV10": -0.62, "rev-vdW-DF2": -0.49}, {"member": "Re_W", "note": "Its reservoir is a metal that HSE06 suits poorly.", "HSE06": 1.52, "r²SCAN+rVV10": 1.56, "rev-vdW-DF2": 1.52}], "agreement": {"margin": 0.1, "all methods": {"on_each_member's_sign": {"agree": 17, "disagree": 0}, "on_each_pair's_order": {"agree": 125, "disagree": 2, "too_close_to_tell": 9}}, "r²SCAN+rVV10 against HSE06": {"on_each_member's_sign": {"agree": 17, "disagree": 0}, "on_each_pair's_order": {"agree": 125, "disagree": 2, "too_close_to_tell": 9}, "mean_difference": -0.274, "mean_absolute_difference_as_percent_of_the_mean_size": 13.3, "mean_absolute_difference_in_changes_between_members_as_percent_of_their_mean_size": 10.7}, "rev-vdW-DF2 against HSE06": {"on_each_member's_sign": {"agree": 17, "disagree": 0}, "on_each_pair's_order": {"agree": 125, "disagree": 2, "too_close_to_tell": 9}, "mean_difference": -0.349, "mean_absolute_difference_as_percent_of_the_mean_size": 16.8, "mean_absolute_difference_in_changes_between_members_as_percent_of_their_mean_size": 16.6}}}, {"quantity": "the (+1/0) level, in eV above the middle of each method's own gap", "methods_and_checks": ["Plane-wave DFT, of single defects or pairs in free-standing monolayers, in cells of 72 to 252 sites at Γ, with no spin–orbit coupling. Each charge's lowest shape and spin was searched for, and charged cells are corrected to a lone defect. HSE06, r²SCAN+rVV10 and rev-vdW-DF2 are relaxed on their own lattices. The screened hybrid, whose exact exchange follows the sheet's screening, is a single point on HSE06's structure. X_Y is X on a site of Y, v a vacancy, ad an adatom and i an interstitial. The levels missed their lab check, by about 15% of the gap against 12 that were measured on substrates, and ordered those no better than chance. HSE06's type of doping was right in 24 of 26 cases. No formation energy was checked against a measurement."], "members": [{"member": "v_W", "note": "HSE06's gap is 2.15 eV. At the charge +1, r²SCAN+rVV10 has another shape or spin than HSE06, and rev-vdW-DF2 starts from that. At the charge 0, r²SCAN+rVV10 has another shape or spin than HSE06, and rev-vdW-DF2 starts from that.", "HSE06": -0.95, "screened hybrid": -0.95, "r²SCAN+rVV10": -0.89, "rev-vdW-DF2": -0.84}, {"member": "Ti_W", "note": "HSE06's gap is 2.15 eV.", "HSE06": -1.18, "screened hybrid": -1.15, "r²SCAN+rVV10": -1.09, "rev-vdW-DF2": -1.07}, {"member": "V_W", "note": "HSE06's gap is 2.15 eV. The defect overlaps its images, so this value depends on the cell's size. In r²SCAN+rVV10 it moves by -0.24 eV from Γ to the zone's boundary.", "HSE06": -1.32, "screened hybrid": -1.28, "r²SCAN+rVV10": -1.15}, {"member": "Cr_W", "note": "HSE06's gap is 2.15 eV.", "HSE06": -1.26, "screened hybrid": -1.24}, {"member": "Mn_W", "note": "HSE06's gap is 2.15 eV.", "HSE06": -0.54, "screened hybrid": -0.51, "r²SCAN+rVV10": -0.49, "rev-vdW-DF2": -0.29}, {"member": "Fe_W", "note": "HSE06's gap is 2.15 eV.", "HSE06": -0.93, "screened hybrid": -0.74, "r²SCAN+rVV10": -0.58, "rev-vdW-DF2": -0.41}, {"member": "Co_W", "note": "HSE06's gap is 2.15 eV.", "HSE06": -0.79, "screened hybrid": -0.74, "r²SCAN+rVV10": -0.65, "rev-vdW-DF2": -0.48}, {"member": "Ni_W", "note": "HSE06's gap is 2.15 eV.", "HSE06": -0.83, "screened hybrid": -0.8, "r²SCAN+rVV10": -0.78, "rev-vdW-DF2": -0.69}, {"member": "Se_W", "note": "HSE06's gap is 2.15 eV.", "HSE06": -0.88, "screened hybrid": -0.85, "r²SCAN+rVV10": -0.82, "rev-vdW-DF2": -0.82}, {"member": "Zr_W", "note": "HSE06's gap is 2.15 eV. At the charge +1, r²SCAN+rVV10 has another shape or spin than HSE06, and rev-vdW-DF2 starts from that.", "HSE06": -1.21, "screened hybrid": -1.18, "r²SCAN+rVV10": -1.1, "rev-vdW-DF2": -1.0}, {"member": "Nb_W", "note": "No such level was found in or near the gap."}, {"member": "Mo_W", "note": "No such level was found in or near the gap."}, {"member": "Ru_W", "note": "HSE06's gap is 2.15 eV.", "HSE06": -0.38, "screened hybrid": -0.33, "r²SCAN+rVV10": -0.32, "rev-vdW-DF2": -0.33}, {"member": "Sn_W", "note": "HSE06's gap is 2.15 eV.", "HSE06": -0.79, "screened hybrid": -0.78, "r²SCAN+rVV10": -0.76, "rev-vdW-DF2": -0.74}, {"member": "Hf_W", "note": "HSE06's gap is 2.15 eV. At the charge +1, r²SCAN+rVV10 has another shape or spin than HSE06, and rev-vdW-DF2 starts from that.", "HSE06": -1.2, "screened hybrid": -1.17, "r²SCAN+rVV10": -1.1, "rev-vdW-DF2": -0.99}, {"member": "Ta_W", "note": "HSE06's gap is 2.15 eV. The defect overlaps its images, so this value depends on the cell's size.", "HSE06": -1.29, "screened hybrid": -1.26}, {"member": "Re_W", "note": "HSE06's gap is 2.15 eV.", "HSE06": 0.22, "screened hybrid": 0.22, "r²SCAN+rVV10": 0.2, "rev-vdW-DF2": 0.21}], "agreement": {"margin": 0.1, "all methods": {"on_each_member's_sign": {"agree": 15, "disagree": 0}, "on_each_pair's_order": {"agree": 75, "disagree": 1, "too_close_to_tell": 29}}, "screened hybrid against HSE06": {"on_each_member's_sign": {"agree": 15, "disagree": 0}, "on_each_pair's_order": {"agree": 81, "disagree": 0, "too_close_to_tell": 24}, "mean_difference": 0.038, "mean_absolute_difference_as_percent_of_the_mean_size": 4.1, "mean_absolute_difference_in_changes_between_members_as_percent_of_their_mean_size": 8.1}, "r²SCAN+rVV10 against HSE06": {"on_each_member's_sign": {"agree": 13, "disagree": 0}, "on_each_pair's_order": {"agree": 59, "disagree": 1, "too_close_to_tell": 18}, "mean_difference": 0.0962, "mean_absolute_difference_as_percent_of_the_mean_size": 11.5, "mean_absolute_difference_in_changes_between_members_as_percent_of_their_mean_size": 20.3}, "rev-vdW-DF2 against HSE06": {"on_each_member's_sign": {"agree": 12, "disagree": 0}, "on_each_pair's_order": {"agree": 48, "disagree": 1, "too_close_to_tell": 17}, "mean_difference": 0.167, "mean_absolute_difference_as_percent_of_the_mean_size": 20.5, "mean_absolute_difference_in_changes_between_members_as_percent_of_their_mean_size": 36.9}}}, {"quantity": "the (0/-1) level, in eV above the middle of each method's own gap", "methods_and_checks": ["Plane-wave DFT, of single defects or pairs in free-standing monolayers, in cells of 72 to 252 sites at Γ, with no spin–orbit coupling. Each charge's lowest shape and spin was searched for, and charged cells are corrected to a lone defect. HSE06, r²SCAN+rVV10 and rev-vdW-DF2 are relaxed on their own lattices. The screened hybrid, whose exact exchange follows the sheet's screening, is a single point on HSE06's structure. X_Y is X on a site of Y, v a vacancy, ad an adatom and i an interstitial. The levels missed their lab check, by about 15% of the gap against 12 that were measured on substrates, and ordered those no better than chance. HSE06's type of doping was right in 24 of 26 cases. No formation energy was checked against a measurement."], "members": [{"member": "v_W", "note": "HSE06's gap is 2.15 eV. At the charge 0, r²SCAN+rVV10 has another shape or spin than HSE06, and rev-vdW-DF2 starts from that. At the charge -1, r²SCAN+rVV10 has another shape or spin than HSE06, and rev-vdW-DF2 starts from that.", "HSE06": 0.05, "screened hybrid": 0.09, "r²SCAN+rVV10": 0.12, "rev-vdW-DF2": 0.28}, {"member": "Ti_W", "note": "HSE06's gap is 2.15 eV.", "HSE06": -0.35, "screened hybrid": -0.33, "r²SCAN+rVV10": -0.29, "rev-vdW-DF2": -0.23}, {"member": "V_W", "note": "HSE06's gap is 2.15 eV. In r²SCAN+rVV10 with spin–orbit coupling a carrier spreads over the cell, unlike in HSE06.", "HSE06": -0.45, "screened hybrid": -0.43, "r²SCAN+rVV10": -0.38, "rev-vdW-DF2": -0.3}, {"member": "Cr_W", "note": "HSE06's gap is 2.15 eV.", "HSE06": 0.5, "screened hybrid": 0.57, "r²SCAN+rVV10": 0.61, "rev-vdW-DF2": 0.88}, {"member": "Mn_W", "note": "HSE06's gap is 2.15 eV.", "HSE06": 0.33, "screened hybrid": 0.37, "r²SCAN+rVV10": 0.41, "rev-vdW-DF2": 0.6}, {"member": "Fe_W", "note": "HSE06's gap is 2.15 eV.", "HSE06": 0.22, "screened hybrid": 0.25, "r²SCAN+rVV10": 0.38, "rev-vdW-DF2": 0.61}, {"member": "Co_W", "note": "HSE06's gap is 2.15 eV. At the charge -1, r²SCAN+rVV10 has another shape or spin than HSE06, and rev-vdW-DF2 starts from that.", "HSE06": 0.31, "screened hybrid": 0.47, "r²SCAN+rVV10": 0.32, "rev-vdW-DF2": 0.45}, {"member": "Ni_W", "note": "HSE06's gap is 2.15 eV. At the charge -1, r²SCAN+rVV10 has another shape or spin than HSE06, and rev-vdW-DF2 starts from that.", "HSE06": 0.13, "screened hybrid": 0.26, "r²SCAN+rVV10": 0.26, "rev-vdW-DF2": 0.23}, {"member": "Se_W", "note": "HSE06's gap is 2.15 eV.", "HSE06": 0.19, "screened hybrid": 0.21, "r²SCAN+rVV10": 0.22, "rev-vdW-DF2": 0.29}, {"member": "Zr_W", "note": "HSE06's gap is 2.15 eV.", "HSE06": -0.41, "screened hybrid": -0.38, "r²SCAN+rVV10": -0.33, "rev-vdW-DF2": -0.25}, {"member": "Nb_W", "note": "HSE06's gap is 2.15 eV. The defect overlaps its images, so this value depends on the cell's size. In r²SCAN+rVV10 it moves by -0.15 eV from Γ to the zone's boundary. In r²SCAN+rVV10, rev-vdW-DF2 and r²SCAN+rVV10 with spin–orbit coupling a carrier spreads over the cell, unlike in HSE06.", "HSE06": -0.56, "screened hybrid": -0.52, "r²SCAN+rVV10": -0.43, "rev-vdW-DF2": -0.34}, {"member": "Mo_W", "note": "HSE06's gap is 2.15 eV.", "HSE06": 1.32, "screened hybrid": 1.29}, {"member": "Ru_W", "note": "HSE06's gap is 2.15 eV.", "HSE06": 0.84, "screened hybrid": 0.84, "r²SCAN+rVV10": 0.81, "rev-vdW-DF2": 0.82}, {"member": "Sn_W", "note": "HSE06's gap is 2.15 eV.", "HSE06": 0.05, "screened hybrid": 0.07, "r²SCAN+rVV10": 0.08, "rev-vdW-DF2": 0.07}, {"member": "Hf_W", "note": "HSE06's gap is 2.15 eV.", "HSE06": -0.39, "screened hybrid": -0.37, "r²SCAN+rVV10": -0.32, "rev-vdW-DF2": -0.24}, {"member": "Ta_W", "note": "HSE06's gap is 2.15 eV. The defect overlaps its images, so this value depends on the cell's size. In r²SCAN+rVV10 it moves by -0.14 eV from Γ to the zone's boundary. In rev-vdW-DF2 and r²SCAN+rVV10 with spin–orbit coupling a carrier spreads over the cell, unlike in HSE06.", "HSE06": -0.55, "screened hybrid": -0.51, "r²SCAN+rVV10": -0.43, "rev-vdW-DF2": -0.33}, {"member": "Re_W", "note": "HSE06's gap is 2.15 eV.", "HSE06": 0.93, "screened hybrid": 0.93, "r²SCAN+rVV10": 0.88, "rev-vdW-DF2": 0.82}], "agreement": {"margin": 0.1, "all methods": {"on_each_member's_sign": {"agree": 15, "disagree": 0, "too_close_to_tell": 2}, "on_each_pair's_order": {"agree": 106, "disagree": 1, "too_close_to_tell": 29}}, "screened hybrid against HSE06": {"on_each_member's_sign": {"agree": 15, "disagree": 0, "too_close_to_tell": 2}, "on_each_pair's_order": {"agree": 117, "disagree": 0, "too_close_to_tell": 19}, "mean_difference": 0.0382, "mean_absolute_difference_as_percent_of_the_mean_size": 9.4, "mean_absolute_difference_in_changes_between_members_as_percent_of_their_mean_size": 7.3}, "r²SCAN+rVV10 against HSE06": {"on_each_member's_sign": {"agree": 14, "disagree": 0, "too_close_to_tell": 2}, "on_each_pair's_order": {"agree": 96, "disagree": 0, "too_close_to_tell": 24}, "mean_difference": 0.0669, "mean_absolute_difference_as_percent_of_the_mean_size": 19.6, "mean_absolute_difference_in_changes_between_members_as_percent_of_their_mean_size": 12.2}, "rev-vdW-DF2 against HSE06": {"on_each_member's_sign": {"agree": 14, "disagree": 0, "too_close_to_tell": 2}, "on_each_pair's_order": {"agree": 93, "disagree": 0, "too_close_to_tell": 27}, "mean_difference": 0.158, "mean_absolute_difference_as_percent_of_the_mean_size": 44.4, "mean_absolute_difference_in_changes_between_members_as_percent_of_their_mean_size": 27.4}}}]}